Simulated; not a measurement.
{"formula": "Sc2PtSi", "space_group": "P2_1/m", "property": "orbital make-up of the electronic states", "method": {"name": "r²SCAN, with Löwdin's projections of the states", "program": "our DFT code", "known_error": "In our tests on 61 crystals, our DFT code and VASP agreed within 0.05 eV on a centre and 1 point on a share nine times in ten, but another choice of orbitals often changes a share by 10 to 60% of itself, and typically moves a centre by 0.1 eV, or by 0.3 for an early metal's d and 0.7 for a metal's p."}, "notes": ["Our DFT code projects the states on free atoms' orbitals, made orthogonal by Löwdin's method, and our own script averages over energy, so counts and shares are approximate.", "A shell's centre is the mean energy of the middle 80% of its filled states, over all its element's atoms, and its marks are the means around their 10% and 90% points. Its count includes its share of the bonds, so a formally empty shell has one too.", "Energies are from the Fermi level, and states are counted down to −12 eV, or −17 for Sc 3d and Si 3p. A shell may have gaps between its marks, so its centre is a mean and needn't be a level. Weight in a distant band can pull a mark far out, and the centre too.", "Densities of states are of both spins, and are converged to about 5%, except beside narrow peaks and in dips. Those at the Fermi level are averaged over about 0.1 eV, so beside a steep edge they take in its tail.", "The rest of the states lies in shells that aren't named, such as most elements' outer s, or in no orbital, as between the atoms. Most metals' empty p shells aren't projected on, so their neighbours' counts and shares take in part of that weight.", "The d shell of Sc is wide enough to take in part of the neighbours' states, so its weight in the filled states and at the Fermi level can be too high.", "These states are calculated without spin–orbit coupling, which would split Pt 5d."], "structure": {"cell": {"a": 5.409, "b": 4.125, "c": 7.179, "beta": 110.38}, "sites": [["Sc", "2e", 0.2053, 0.25, 0.4386], ["Sc", "2e", 0.2214, 0.25, 0.9143], ["Pt", "2e", 0.6377, 0.25, 0.288], ["Si", "2e", 0.6719, 0.25, 0.7897]], "relaxed_in": "r²SCAN", "starting_structure": "a calculated one from the Alexandria database"}, "values": {"filled_shells": {"Sc 3d": {"electrons_per_atom": 1.8, "centre_eV": -2.28, "lower_mark_eV": -5.5, "upper_mark_eV": -0.5}, "Pt 5d": {"electrons_per_atom": 8.9, "centre_eV": -3.97, "lower_mark_eV": -4.9, "upper_mark_eV": -2.5}, "Si 3p": {"electrons_per_atom": 3.4, "centre_eV": -2.7, "lower_mark_eV": -5.4, "upper_mark_eV": -0.6}}, "states_at_the_fermi_level_per_eV_per_atom": 0.18, "mean_states_per_eV_per_atom_in_ranges_from_the_fermi_level": {"−1.5 to 0 eV": 0.65, "−0.3 to 0 eV": 0.29, "0 to 0.3 eV": 0.27, "0 to 1.5 eV": 0.74}, "shares_at_the_fermi_level_percent": {"Sc 3d": 51, "Si 3p": 24, "Pt 5d": 8, "the rest": 16}, "states_at_the_fermi_level_per_eV_per_atom_of_its_element": {"Sc 3d": 0.19, "Pt 5d": 0.058, "Si 3p": 0.18}}, "ground_state": {"method": "r²SCAN", "program": "our DFT code", "energy_above_hull_meV_per_atom": 5, "magnetic_order": "none"}, "notes_on_the_results": {"notes": ["Within 1.5 eV of the Fermi level the density of states, per eV and atom and averaged over about 0.1 eV, is highest (0.98) at +1.15 eV. Within 1.5 eV of the Fermi level it is lowest (0.16) at +0.05 eV."]}, "run_times": {"this_property": ["Our DFT code, r²SCAN single point with density of states (8 atoms, 378 k-points, 2,080-point k-mesh for the density of states): 45 s on 16 vCPUs (Intel Xeon)."]}}